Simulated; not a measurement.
{"formula": "Ni3Pt2", "space_group": "P-1", "property": "magnetic moments under pressure", "method": {"name": "r²SCAN, from cells of slightly less and more volume with the shape and atoms relaxed, at 0 K", "program": "dft", "known_error": "In our tests of r²SCAN on three strongly magnetic metals, the net moment's fall with pressure was within 12% of the measured one in two of them, but three times too small in YFe₂, and in 29 crystals whose d ln m/d ln V was 1 or more, another meta-GGA found no magnetic order in half, and typically differed by a factor of two in the rest."}, "notes": ["The values leave out spin–orbit coupling.", "The remaining notes are on the crystal's structure and ground state.", "r²SCAN can give a metal moments that are too large, or that the real one lacks, and can choose the wrong order."], "structure": {"cell": {"a": 4.533, "b": 5.306, "c": 5.814, "alpha": 103.12, "beta": 96.97, "gamma": 107.3}, "sites": [["Ni", "2i", 0.1039, 0.4534, 0.2135], ["Ni", "2i", 0.2972, 0.8349, 0.5958], ["Ni", "2i", 0.3041, 0.3597, 0.5976], ["Pt", "2i", 0.1014, 0.9562, 0.2239], ["Pt", "2i", 0.4862, 0.7415, 0.9961]], "relaxed_in": "r²SCAN", "starting_structure": "a calculated one from the Alexandria database"}, "values": {"log_moment_slope_with_log_volume": 0.7, "hydrostatic_bulk_modulus_GPa": 219}, "ground_state": {"method": "r²SCAN", "program": "dft", "energy_above_hull_meV_per_atom": 39, "magnetic_order": "ferromagnetic"}, "notes_on_the_results": {"notes": ["With 2% less and more volume (steps of 0.02 in ln V), and the shape and atoms relaxed, in the same magnetic order, the pressure changes by +4.60 and −4.14 GPa, which is a bulk modulus of 219 GPa. Each 1% of volume changes a by 0.30%, b by 0.31% and c by 0.38%, and the angles too.", "The integral of the spin density's size, which is 0.76 μB per atom, changes by −1.42% when squeezed and by +1.39% when stretched, so d ln m/d ln V is 0.70. The net moment changes by −0.037 and +0.036 μB per formula unit."]}, "run_times": {"this_property": ["r²SCAN relaxation in a fixed cell, 11 runs (10 atoms, 770 k-points, spin-polarised): from 73 s (2 steps) to 2.4 min (4 steps) on 16 vCPUs (AMD EPYC), summing to 19 min."]}}